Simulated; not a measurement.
{"material": "Fe(110) on Mo₂C(111) (ζ-Fe₂N structure)", "family": "metal films on conducting carbides and nitrides", "design": {"metal": "Fe(110)", "substrate": "Mo2C(111)"}, "interface": "Fe(110) on Mo₂C(111) (ζ-Fe₂N structure)", "metal_structure": "bcc", "model": "A clean film on a clean face, at 0 K. It is strained to a common cell with at least six of its atoms to a layer, and never to a smaller one or a multiple of that, even where the two lattices match, so it usually meets the face at many different sites. The work of adhesion is the work to part them, or twice the metal's surface energy if that is less. The contact angle follows from it by the Young–Dupré equation.", "method": "r²SCAN+rVV10 with PAW at 450 eV, in the DFT code. The learned potential PET-MAD searched for the face's reconstruction and the film's placing, and DFT relaxed the lowest that it found, with the ceramic's lower half held and the film's outer layers rigid. There is no dipole correction. Each material's crystal and surface energy, and an insulator's band edges, were calculated once beforehand, and aren't among this design's timed runs.", "check_against_measurements": {"summary": "The work of adhesion was compared with published wetting, mostly read at second hand (Samsonov 1980, Xiao 1996, Nicholas 1998, Frage 2002, and others). Nearly all is of liquid drops, whose works were divided by 0.78, the median ratio of the liquids' measured tensions to the calculated surface energies. Only six pairs on these crystals were scored, too few for a verdict. Changes between Ag, Cu, Co and Ni on TiN were 0.89 J/m² off, against 1.68 for predicting none. The one change of substrate was 2.7 J/m² off, against a single doubtful angle for Co on ZrN, so the least change is supported only for a change of metal. On TiN and TiC, Ag, Cu, Co and Sn came out 0.5 to 1.2 J/m² too high. Pairs that reacted in the laboratory or were disputed were left out, though some are allowed here, such as Co on TiC. The angle was not scored, and the height is unchecked. Those six are all on the rock salt structure. Two that were found later, Cu on Mo₂C and Ag on Ti₂SnC, were missed by 0.1 and 0.2 J/m². The second was calculated to wet fully, so its value is just twice silver's surface energy. The other structures are unchecked, as are films of Sb, Bi and compounds.", "properties": {"work of adhesion": {"bar": "missed, with an error in a change of 1.30 J/m² where at most 0.45 was allowed, on 4 independent changes where 8 were needed", "least_change_taken_as_resolved": "1.5 J/m²"}}}, "warnings": ["PET-MAD has no spin and distorts iron films, so this placing is little better than random. A defect left in the film can lower the work by about 0.25 J/m².", "The pair was screened for reactions by a potential with no spin, which can miss this metal's."], "caution": "Some of these results are doubtful; see the notes after them.", "work_of_adhesion_J_per_m2": 4.06, "work_to_part_J_per_m2": 4.06, "work_to_part_before_sides_relax_J_per_m2": 4.77, "work_to_part_by_PET_MAD_J_per_m2": 4.83, "given_back_as_sides_relax_J_per_m2": {"film": 0.4, "ceramic": 0.31}, "contact_angle_degrees": 65, "metal_surface_energy_J_per_m2": 2.84, "ceramic_surface_energy_mean_of_both_faces_J_per_m2": 3.09, "first_layer_above_highest_ceramic_atom_angstrom": 1.48, "first_layer_to_nearest_ceramic_atom": {"Fe–Mo": {"least_angstrom": 2.28, "mean_angstrom": 2.59, "film_atoms": 17, "film_atoms_near_the_least": 11, "near_means_within_angstrom": 0.35}, "Fe–C": {"least_angstrom": 2.03, "mean_angstrom": 2.72, "film_atoms": 17, "film_atoms_near_the_least": 8, "near_means_within_angstrom": 0.35}}, "in_the_top_angstrom_of_a_cell_of_the_bare_face": "3 Mo and 2 C", "area_angstrom2": 98.0, "film_principal_strains": [0.0371, -0.0358], "angle_as_laid_between_film_shortest_in_plane_bond_and_face_shortest_repeat_degrees": 29.1, "k_mesh": [4, 2, 1], "crystals": ["Mo₂C is indexed in Pbcn, with a = 4.718 Å, b = 6.040 Å, c = 5.197 Å, as DFT relaxed it. It started from the Materials Project's entry mp-1552, which PET-MAD relaxed first."], "structure_relaxed_by_PET_MAD": {"cell_angstrom": [[-3.171, 6.978, 0.0], [-10.868, -6.978, 0.0], [0.0, 0.0, 26.278]], "elements": ["Mo", "Mo", "Mo", "Mo", "Mo", "Mo", "C", "C", "C", "C", "Mo", "Mo", "Mo", "Mo", "C", "C", "C", "C", "Mo", "Mo", "Mo", "Mo", "Mo", "Mo", "Mo", "Mo", "Mo", "Mo", "Mo", "Mo", "C", "C", "C", "C", "Mo", "Mo", "Mo", "Mo", "C", "C", "C", "C", "Mo", "Mo", "Mo", "Mo", "Mo", "Mo", "Mo", "Mo", "Mo", "Mo", "Mo", "Mo", "C", "C", "C", "C", "Mo", "Mo", "Mo", "Mo", "C", "C", "C", "C", "Mo", "Mo", "Mo", "Mo", "Mo", "Mo", "Fe", "Fe", "Fe", "Fe", "Fe", "Fe", "Fe", "Fe", "Fe", "Fe", "Fe", "Fe", "Fe", "Fe", "Fe", "Fe", "Fe", "Fe", "Fe", "Fe", "Fe", "Fe", "Fe", "Fe", "Fe", "Fe", "Fe", "Fe", "Fe", "Fe", "Fe", "Fe", "Fe", "Fe", "Fe", "Fe", "Fe", "Fe", "Fe", "Fe", "Fe", "Fe", "Fe", "Fe", "Fe", "Fe", "Fe", "Fe", "Fe", "Fe", "Fe", "Fe", "Fe", "Fe", "Fe", "Fe", "Fe", "Fe", "Fe", "Fe", "Fe", "Fe", "Fe", "Fe", "Fe", "Fe", "Fe", "Fe"], "positions_angstrom": [[-4.272, 0.836, 5.5], [-11.291, 0.836, 5.5], [-1.466, 0.463, 6.064], [-8.486, 0.463, 6.064], [-6.262, -1.49, 6.278], [-13.281, -1.49, 6.278], [-2.832, 2.102, 6.064], [-9.851, 2.102, 6.064], [-4.445, 5.328, 6.086], [-8.293, -1.649, 6.086], [-3.3, -1.716, 6.608], [-10.319, -1.716, 6.608], [-4.332, 3.382, 6.91], [-8.18, -3.595, 6.91], [-6.412, 3.217, 6.891], [-10.26, -3.76, 6.891], [-4.776, -0.235, 7.039], [-11.796, -0.235, 7.039], [-1.436, 3.144, 7.264], [-8.456, 3.144, 7.264], [-6.292, 1.204, 7.472], [-10.14, -5.774, 7.472], [-3.293, 0.91, 8.03], [-10.313, 0.91, 8.03], [-4.332, 6.031, 8.271], [-8.18, -0.946, 8.271], [-5.282, -1.238, 8.809], [-12.301, -1.238, 8.809], [-6.242, 3.809, 9.06], [-10.09, -3.168, 9.06], [-6.734, 0.193, 9.286], [-10.583, -6.784, 9.286], [-5.149, -3.296, 9.286], [-12.168, -3.296, 9.286], [-3.379, 3.549, 9.51], [-7.227, -3.429, 9.51], [-1.143, 1.668, 9.823], [-8.172, 1.645, 9.869], [-3.201, 1.513, 10.049], [-10.254, 1.524, 10.06], [-4.815, 4.981, 10.052], [-8.661, -1.98, 10.079], [-5.266, 1.341, 10.273], [-9.158, -5.559, 10.279], [-3.063, -0.539, 10.527], [-10.119, -0.52, 10.526], [-3.377, 6.172, 11.019], [-7.22, -0.8, 11.087], [-5.043, -2.831, 11.373], [-12.057, -2.759, 11.4], [-5.244, 3.917, 11.805], [-9.135, -2.995, 11.875], [-2.944, 2.097, 12.056], [-10.122, 2.029, 12.116], [-3.59, -1.666, 12.246], [-10.62, -1.529, 12.263], [-5.069, 1.891, 12.312], [-9.028, -5.01, 12.327], [-7.165, 1.77, 12.548], [-11.054, -5.115, 12.796], [-5.005, -0.184, 12.71], [-12.031, -0.024, 12.805], [-3.264, 6.805, 13.053], [-7.045, -0.191, 13.386], [-1.72, 3.152, 13.555], [-8.722, 3.009, 13.373], [-2.2, -0.414, 13.213], [-9.125, -0.353, 13.169], [-3.156, 4.756, 13.336], [-6.931, -2.317, 13.391], [-4.034, -2.624, 14.091], [-11.092, -2.322, 14.129], [-11.28, -4.35, 15.317], [-13.57, -3.1, 15.392], [-8.998, -2.911, 14.879], [-12.446, -0.832, 15.219], [-14.435, 0.172, 14.951], [-7.928, -0.804, 15.304], [-10.254, 0.316, 15.2], [-12.264, 1.582, 15.268], [-6.033, 0.5, 14.977], [-8.025, 1.832, 14.958], [-6.91, -4.152, 14.985], [-13.253, -5.417, 14.808], [-4.403, 1.894, 14.112], [-5.743, 2.97, 15.202], [-5.735, -1.961, 15.607], [-4.912, 5.186, 15.284], [-3.807, -0.381, 15.158], [-10.815, -5.863, 17.043], [-12.994, -4.619, 17.053], [-9.65, -3.858, 16.949], [-11.841, -2.564, 16.857], [-14.066, -1.36, 16.867], [-7.658, -2.613, 16.864], [-9.766, -1.467, 16.739], [-11.785, -0.045, 17.118], [-6.257, -0.426, 17.025], [-8.524, 0.664, 16.955], [-10.646, 1.899, 16.97], [-2.119, -0.067, 16.751], [-4.343, 1.165, 16.776], [-6.611, 1.951, 16.94], [-8.678, 3.151, 16.896], [-4.483, 3.637, 17.017], [-6.685, 4.85, 16.85], [-10.979, -4.195, 18.76], [-13.19, -2.964, 18.76], [-9.247, -2.553, 18.76], [-11.459, -1.322, 18.76], [-13.67, -0.09, 18.76], [-7.516, -0.911, 18.76], [-9.727, 0.32, 18.76], [-11.939, 1.551, 18.76], [-5.785, 0.73, 18.76], [-7.996, 1.962, 18.76], [-7.036, -3.784, 18.76], [-12.71, -5.837, 18.76], [-4.053, 2.372, 18.76], [-6.265, 3.604, 18.76], [-5.305, -2.143, 18.76], [-4.533, 5.245, 18.76], [-3.573, -0.501, 18.76], [-10.739, -5.631, 20.778], [-12.95, -4.4, 20.778], [-9.007, -3.99, 20.778], [-11.219, -2.758, 20.778], [-13.43, -1.527, 20.778], [-7.276, -2.348, 20.778], [-9.487, -1.117, 20.778], [-11.699, 0.115, 20.778], [-5.545, -0.706, 20.778], [-7.756, 0.525, 20.778], [-9.967, 1.756, 20.778], [-1.602, -0.296, 20.778], [-3.813, 0.936, 20.778], [-6.025, 2.167, 20.778], [-8.236, 3.398, 20.778], [-4.293, 3.809, 20.778], [-6.505, 5.04, 20.778]]}, "structure_relaxed_by_DFT": {"cell_angstrom": [[-3.171, 6.978, 0.0], [-10.868, -6.978, 0.0], [0.0, 0.0, 26.278]], "elements": ["Mo", "Mo", "Mo", "Mo", "Mo", "Mo", "C", "C", "C", "C", "Mo", "Mo", "Mo", "Mo", "C", "C", "C", "C", "Mo", "Mo", "Mo", "Mo", "Mo", "Mo", "Mo", "Mo", "Mo", "Mo", "Mo", "Mo", "C", "C", "C", "C", "Mo", "Mo", "Mo", "Mo", "C", "C", "C", "C", "Mo", "Mo", "Mo", "Mo", "Mo", "Mo", "Mo", "Mo", "Mo", "Mo", "Mo", "Mo", "C", "C", "C", "C", "Mo", "Mo", "Mo", "Mo", "C", "C", "C", "C", "Mo", "Mo", "Mo", "Mo", "Mo", "Mo", "Fe", "Fe", "Fe", "Fe", "Fe", "Fe", "Fe", "Fe", "Fe", "Fe", "Fe", "Fe", "Fe", "Fe", "Fe", "Fe", "Fe", "Fe", "Fe", "Fe", "Fe", "Fe", "Fe", "Fe", "Fe", "Fe", "Fe", "Fe", "Fe", "Fe", "Fe", "Fe", "Fe", "Fe", "Fe", "Fe", "Fe", "Fe", "Fe", "Fe", "Fe", "Fe", "Fe", "Fe", "Fe", "Fe", "Fe", "Fe", "Fe", "Fe", "Fe", "Fe", "Fe", "Fe", "Fe", "Fe", "Fe", "Fe", "Fe", "Fe", "Fe", "Fe", "Fe", "Fe", "Fe", "Fe", "Fe", "Fe"], "positions_angstrom": [[-4.272, 0.836, 5.5], [-11.291, 0.836, 5.5], [-1.466, 0.463, 6.064], [-8.486, 0.463, 6.064], [-6.262, -1.49, 6.278], [-13.281, -1.49, 6.278], [-2.832, 2.102, 6.064], [-9.851, 2.102, 6.064], [-4.445, 5.328, 6.086], [-8.293, -1.649, 6.086], [-3.3, -1.716, 6.608], [-10.319, -1.716, 6.608], [-4.332, 3.382, 6.91], [-8.18, -3.595, 6.91], [-6.412, 3.217, 6.891], [-10.26, -3.76, 6.891], [-4.776, -0.235, 7.039], [-11.796, -0.235, 7.039], [-1.436, 3.144, 7.264], [-8.456, 3.144, 7.264], [-6.292, 1.204, 7.472], [-10.14, -5.774, 7.472], [-3.293, 0.91, 8.03], [-10.313, 0.91, 8.03], [-4.332, 6.031, 8.271], [-8.18, -0.946, 8.271], [-5.282, -1.238, 8.809], [-12.301, -1.238, 8.809], [-6.242, 3.809, 9.06], [-10.09, -3.168, 9.06], [-6.734, 0.193, 9.286], [-10.583, -6.784, 9.286], [-5.149, -3.296, 9.286], [-12.168, -3.296, 9.286], [-3.379, 3.549, 9.51], [-7.227, -3.429, 9.51], [-1.135, 1.668, 9.892], [-8.164, 1.654, 9.888], [-3.209, 1.538, 10.086], [-10.249, 1.539, 10.107], [-4.808, 4.98, 10.054], [-8.654, -2.002, 10.094], [-5.301, 1.385, 10.327], [-9.169, -5.569, 10.334], [-3.091, -0.542, 10.485], [-10.114, -0.538, 10.499], [-3.365, 6.145, 11.043], [-7.206, -0.806, 11.102], [-5.055, -2.716, 11.296], [-12.071, -2.625, 11.233], [-5.234, 3.947, 11.814], [-9.112, -3.019, 11.874], [-3.011, 2.005, 12.156], [-10.111, 1.991, 12.189], [-3.589, -1.544, 12.17], [-10.587, -1.515, 12.221], [-5.086, 1.923, 12.43], [-9.02, -5.04, 12.455], [-7.175, 1.746, 12.519], [-11.105, -5.19, 12.684], [-5.026, -0.115, 12.887], [-12.065, -0.09, 12.884], [-3.246, 6.725, 13.16], [-7.045, -0.137, 13.509], [-1.872, 2.81, 13.839], [-8.698, 3.099, 13.23], [-2.126, -0.447, 13.199], [-9.105, -0.379, 13.189], [-3.04, 4.625, 13.324], [-6.958, -2.307, 13.375], [-3.951, -2.702, 13.822], [-11.211, -2.695, 13.764], [-11.226, -4.315, 15.543], [-13.501, -3.161, 15.582], [-9.421, -2.537, 15.408], [-11.894, -1.252, 15.529], [-14.07, -0.051, 15.178], [-7.782, -0.867, 15.407], [-10.143, 0.315, 15.334], [-12.251, 1.597, 15.156], [-6.084, 0.766, 15.308], [-8.347, 1.938, 15.095], [-7.265, -3.806, 15.377], [-13.128, -5.719, 15.126], [-4.584, 2.518, 14.358], [-6.417, 3.311, 15.767], [-5.56, -2.122, 15.592], [-4.851, 5.122, 15.376], [-3.879, -0.456, 15.347], [-11.006, -5.698, 17.403], [-13.169, -4.477, 17.477], [-9.28, -4.03, 17.378], [-11.5, -2.777, 17.443], [-13.758, -1.521, 17.407], [-7.558, -2.352, 17.412], [-9.794, -1.126, 17.404], [-12.012, 0.14, 17.408], [-5.838, -0.664, 17.433], [-8.107, 0.52, 17.354], [-10.266, 1.748, 17.372], [-1.921, -0.28, 17.323], [-4.099, 0.983, 17.287], [-6.321, 2.027, 17.549], [-8.503, 3.338, 17.42], [-4.544, 3.725, 17.384], [-6.784, 5.052, 17.432], [-11.258, -4.218, 19.422], [-13.469, -2.987, 19.422], [-9.527, -2.576, 19.422], [-11.738, -1.345, 19.422], [-13.949, -0.114, 19.422], [-7.795, -0.935, 19.422], [-10.007, 0.297, 19.422], [-12.218, 1.528, 19.422], [-6.064, 0.707, 19.422], [-8.275, 1.938, 19.422], [-7.315, -3.808, 19.422], [-12.989, -5.86, 19.422], [-4.333, 2.349, 19.422], [-6.544, 3.58, 19.422], [-5.584, -2.166, 19.422], [-4.813, 5.222, 19.422], [-3.852, -0.524, 19.422], [-11.018, -5.655, 21.441], [-13.229, -4.424, 21.441], [-9.287, -4.013, 21.441], [-11.498, -2.782, 21.441], [-13.709, -1.55, 21.441], [-7.555, -2.371, 21.441], [-9.767, -1.14, 21.441], [-11.978, 0.091, 21.441], [-5.824, -0.73, 21.441], [-8.035, 0.502, 21.441], [-10.247, 1.733, 21.441], [-1.881, -0.319, 21.441], [-4.093, 0.912, 21.441], [-6.304, 2.144, 21.441], [-8.515, 3.375, 21.441], [-4.573, 3.785, 21.441], [-6.784, 5.017, 21.441]]}, "notes_on_the_results": {"warnings": ["The first layer has been pulled out of shape. For 1 of its 17 Fe, the nearest atom of the film's other layers is 3.26 Å away, against 2.49 Å as it was laid. Parting the film just behind that layer wasn't calculated."]}, "run_times": ["search of a film's placings with PET-MAD (140 atoms): 235 s on 16 vCPUs (Intel Xeon).", "r²SCAN+rVV10 relaxation of a slab, 2 runs (140 atoms): 894 to 5,187 s each on 60 vCPUs (AMD EPYC).", "r²SCAN+rVV10 relaxation of a slab, 5 runs (68 to 72 atoms): 94 to 1,085 s each on 16 vCPUs (AMD EPYC, Intel Xeon)."]}